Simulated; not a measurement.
{"formula": "ZrZnGaAl", "space_group": "Pmmm", "property": "plasma frequency and Fermi velocity", "method": {"name": "r²SCAN", "program": "The DFT code and BoltzTraP2 26.3.1", "known_error": "In our tests on 28 metals, its plasma frequencies missed the measured ones by 13% in the median and were mostly too high, most of all in the magnets Fe and FeSn, at 1.7 and 2.6 times the measured."}, "notes": ["BoltzTraP2 interpolated the bands from 510 irreducible k-points. The sums over the Fermi surface are at 300 K, without spin–orbit coupling. The plasma frequency is Drude's, unscreened. All electrons are taken to have one mean free path λ, which isn't calculated. Correlations that make electrons heavier are left out."], "values": {"plasma_frequency_eV": 5.78, "rms_fermi_velocity_1e5_m_per_s": 9.83, "resistivity_times_mean_free_path_1e-16_ohm_m2": 15.1, "lowest_plasma_frequency_eV": 5.69, "highest_plasma_frequency_eV": 5.92, "resistivity_times_mean_free_path_along_best_axis_1e-16_ohm_m2": 14.6, "resistivity_times_mean_free_path_along_worst_axis_1e-16_ohm_m2": 15.7}, "structure": {"cell": {"a": 4.013, "b": 4.044, "c": 4.08}, "sites": [["Zr", "1a", 0, 0, 0], ["Zn", "1g", 0, 0.5, 0.5], ["Ga", "1f", 0.5, 0.5, 0], ["Al", "1d", 0.5, 0, 0.5]], "relaxed_in": "r²SCAN", "starting_structure": "a calculated one from the Alexandria database"}, "ground_state": {"method": "r²SCAN", "program": "dft", "energy_above_hull_meV_per_atom": 0, "magnetic_order": "none"}, "notes_on_the_results": {"notes": ["The plasma frequency is 5.92 eV along a, 5.73 along c and 5.69 along b, with a root mean square of 5.78. On their own k-mesh, these sums have 0.22 states per eV and atom at the Fermi level.", "The resistivity times λ is 14.6 × 10⁻¹⁶ Ω m² along a, 15.1 along c and 15.7 along b, with a harmonic mean of 15.1."]}, "run_times": {"this_property": ["r²SCAN single point with band energies, 3 runs (4 atoms, 640 k-points): from 9 s (bands at 189 k-points) to 13 s (bands at 510 k-points) on 4 vCPUs (AMD EPYC), summing to 34 s.", "BoltzTraP2, band interpolation and Boltzmann transport, 2 runs (4 atoms, 2 bands): 9 s (189 irreducible k-points) and 9 s (510 irreducible k-points) on 4 vCPUs (Intel Xeon).", "Together these used 3.5 vCPU-minutes."]}}